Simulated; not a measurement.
{"formula": "La2TiPdAs2O2", "space_group": "P-4m2", "property": "electric field gradients and quadrupole couplings", "method": {"name": "r²SCAN", "program": "dft", "known_error": "In our tests on 74 crystals, 83 quadrupole couplings of various elements lay typically 10% from the measured ones, and within 25% four times in five, though small ones can be far off."}, "notes": ["The gradients are for atoms at rest. Vzz is the tensor's principal value of largest size. A coupling is the size of eQVzz/h, for the isotope's tabulated quadrupole moment Q (Stone, IAEA, INDC(NDS)-0833, 2021). A site's number counts its element's sites in the structure's order."], "caution": "The crystal's structure or ground state is in some doubt; see the notes after the results.", "values": {"sites": {"La": {"Vzz_1e21_V_per_m2": 6.74, "asymmetry": 0.41, "isotope": "139La", "quadrupole_coupling_size_MHz": 33.6, "highest_NQR_line_MHz": 7.07}, "Ti": {"Vzz_1e21_V_per_m2": 3.43, "asymmetry": 0.0, "isotope": "49Ti", "quadrupole_coupling_size_MHz": 20.5, "highest_NQR_line_MHz": 4.39}, "Pd": {"Vzz_1e21_V_per_m2": null}, "As": {"Vzz_1e21_V_per_m2": 10.4, "asymmetry": 0.12, "Vzz_axis": "at right angles to c", "isotope": "75As", "quadrupole_coupling_size_MHz": 78.3, "highest_NQR_line_MHz": 39.2}, "O1": {"Vzz_1e21_V_per_m2": 0.76, "asymmetry": 0.0, "isotope": "17O", "quadrupole_coupling_size_MHz": 0.472, "highest_NQR_line_MHz": 0.142}, "O2": {"Vzz_1e21_V_per_m2": 0.41, "asymmetry": 0.0, "isotope": "17O", "quadrupole_coupling_size_MHz": 0.252, "highest_NQR_line_MHz": 0.076}}}, "structure": {"cell": {"a": 4.114, "c": 9.058}, "sites": [["La", "2g", 0, 0.5, 0.3671], ["Ti", "1a", 0, 0, 0], ["Pd", "1b", 0.5, 0.5, 0], ["As", "2g", 0, 0.5, 0.8351], ["O", "1c", 0.5, 0.5, 0.5], ["O", "1d", 0, 0, 0.5]], "relaxed_in": "r²SCAN", "starting_structure": "a calculated one from the Open Quantum Materials Database"}, "ground_state": {"method": "r²SCAN", "program": "dft", "energy_above_hull_meV_per_atom": 0, "magnetic_order": "none"}, "notes_on_the_results": {"notes": ["In 10²¹ V/m², Vzz comes out as +5.76 (asymmetry 0.00) at Pd. That isn't given as a value, since it's what is left of large parts that cancel, on which our codes have disagreed.", "Among the atoms of As, Vzz lies along 2 different directions.", "By Löwdin's projections, As's p orbital along the axis of Vzz holds 1.27 electrons, and the two across it 1.35 each on average. These counts move charge from anions to cations, so they compare only between sites with like neighbours, and to about 0.03 electron. In our tests an imbalance of under 0.2 electron followed the gradient poorly.", "The remaining notes are on the crystal's structure and ground state.", "In r²SCAN, a gap as narrow as this crystal's is often half the real one, or less."]}, "run_times": {"this_property": ["r²SCAN single point with electric field gradients (8 atoms, 256 k-points): 16 s on 4 vCPUs (AMD EPYC).", "r²SCAN single point (8 atoms, 256 k-points): 23 s on 4 vCPUs (AMD EPYC).", "Together these used 2.6 vCPU-minutes."]}}